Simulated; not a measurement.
{"formula": "MgSnO3", "space_group": "R-3", "property": "point defect", "of": {"defect": "N on O's site"}, "method": {"name": "HSE06 supercell at one k-point, with the atoms held where r²SCAN left them after a search in PBEsol, and corrected for its size", "program": "VASP 6.6.1, with our DFT code for the band gap and the permittivities, and pydefect 0.10.1 for the correction", "known_error": "Only two deep acceptors' levels were checked, which were 0.06 and 0.13 eV deeper than measured."}, "notes": ["Charges from +3 to −1 were calculated, in a supercell of 80 atoms whose images lie 10.5 Å apart. There, at one mean-value k-point, away from Γ, VASP relaxed 18 defect structures with PBEsol, and then, with r²SCAN, the best at each charge that the defect held. A relaxation stops, often at its first step in the second functional, once it is predicted to gain under 4 meV more in the first or 8 meV in the second, and that gain is counted. One that runs out of steps may have up to 50 meV left. The size correction (after Kumagai and Oba) uses a static permittivity of 9.7 to 10.4 by axis.", "The remaining notes are on the crystal's structure and ground state.", "The gap in r²SCAN is typically 20 to 30% too narrow, by our tests."], "caution": "Some of these results are doubtful; see the notes after them.", "values": {"host_band_gap_eV": 4.51, "stable_charges": null, "transition_levels": [{"charges": "+3/+2", "above_valence_band_eV": 1.39, "below_conduction_band_eV": 3.12}, {"charges": "+2/0", "above_valence_band_eV": null, "below_conduction_band_eV": null}, {"charges": "0/-1", "above_valence_band_eV": 2.77, "below_conduction_band_eV": 1.75}]}, "structure": {"cell": {"a": 5.265, "c": 14.102}, "sites": [["Mg", "6c", 0, 0, 0.1435], ["Sn", "6c", 0, 0, 0.3523], ["O", "18f", 0.0056, 0.3031, 0.2512]], "relaxed_in": "r²SCAN", "starting_structure": "a calculated one from the Materials Project"}, "ground_state": {"method": "r²SCAN", "program": "our DFT code", "energy_above_hull_meV_per_atom": 9, "magnetic_order": "none"}, "notes_on_the_results": {"notes": ["VASP then ran HSE06 on five of the defect's structures and on the perfect cell, with the atoms held. Those are the states that were stable in r²SCAN or might become so, and the hybrid hasn't tested any other charge. The valence-band top is the perfect cell's highest level, moved by r²SCAN's step from its k-point to the true top, and the gap of 4.5 eV is HSE06's by our DFT code. These values leave out spin–orbit coupling, which hardly changes the ground state's gap.", "The study in r²SCAN has these doubts. The closed shell at a charge of +1 came out unstable beside a stable open one, from whose structure it wasn't started. So a lower form or spin of it may have been missed, and its energy and levels aren't settled. That charge may be the lowest in mid-gap, so the energy there isn't settled. The hybrid ran only on its structures, so a level beside a charge of +1 isn't settled here either.", "As the Fermi level rises through the gap, the defect's charge seems to go from +3 to +2, then 0, then −1. (+3/+2) lies 1.39 eV above the valence-band top and 3.12 eV below the conduction-band bottom. (+2/0) isn't settled, and came out 1.62 eV above the valence-band top and 2.89 eV below the conduction-band bottom. It takes more than one electron at once (negative U), and there the charge +1 lies 0.18 eV higher. (0/−1) lies 2.77 eV above the valence-band top and 1.75 eV below the conduction-band bottom.", "Counting from the valence-band top, the study from r²SCAN's energies, in the same gap, has (+3/+2) at 1.19 eV; (+2/0) at 1.51 eV; (0/−1) at 2.84 eV. Not all of that study's levels are settled.", "At a charge of −1, it has 2 Sn at 2.00 to 2.07 Å and 2 Mg at 2.04 to 2.13 Å, where O had 2 Sn at 2.03 to 2.13 Å and 2 Mg at 2.06 to 2.19 Å. At a charge of 0, with one unpaired electron and 80% of the atoms' spin on one N, it has 2 Sn at 2.06 to 2.15 Å and 2 Mg at 2.11 to 2.30 Å, where O had 2 Sn at 2.03 to 2.13 Å and 2 Mg at 2.06 to 2.19 Å. At a charge of +2, with one unpaired electron and 70% of the atoms' spin on one N, it has 1 O at 1.41 Å, 1 Sn at 2.15 Å and 1 Mg at 2.18 Å, where O had 2 Sn at 2.03 to 2.13 Å and 2 Mg at 2.06 to 2.19 Å (of which 1 Mg is now 2.37 Å away and 1 Sn is now 2.82 Å away), and lies 0.7 Å off the site, and one O atom has moved 0.9 Å towards the defect's site. At a charge of +3, it has 2 O at 1.47 Å and 1 Mg at 2.35 Å, where O had 2 Sn at 2.03 to 2.13 Å and 2 Mg at 2.06 to 2.19 Å (of which 1 Mg is now 2.31 Å away and 2 Sn are now 2.24 to 3.38 Å away), and lies 1.2 Å off the site, and 2 O atoms have moved 0.6 to 0.8 Å towards the defect's site.", "No charge more positive than +3 was calculated, though it may reach one, so a level may be missing. Only the nearest neighbours are listed, so longer bonds may be left out.", "HSE06 often makes so wide a gap too narrow, by a few tenths of an eV or, in the widest, by over 2 eV, so levels may lie further from one edge or both than is given, and one just inside the true gap may be missed."]}, "run_times": {"this_property": ["Our DFT code, r²SCAN single point (10 atoms, 98 k-points): 7 s on 4 vCPUs (Intel Xeon Platinum 8259CL).", "Our DFT code, HSE06 single point with band energies (10 atoms, 4×4×4 k-mesh, bands at 2 k-points): 11 s on 16 vCPUs (AMD EPYC).", "Our DFT code, r²SCAN single point with band energies (10 atoms, 196 k-points, bands at 4 k-points): 7 s on 4 vCPUs (Intel Xeon Platinum 8488C).", "Our DFT code, r²SCAN DFPT Γ-point phonons, permittivity and Born charges with their ground state (10 atoms, 98 k-points, further k-points of its own for the field's response): 9 s on 16 vCPUs (AMD EPYC).", "pydefect, finite-size charge corrections, 24 runs: 2 to 3 s each on 4 vCPUs (AMD EPYC), summing to 56 s.", "Its runs, timed or not, include those on the perfect crystal, and the semilocal search for the defect's structures."]}}